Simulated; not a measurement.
{"title": "A matched pair for the selective deposition of Ru: Ru(dmpd)₂, with no inhibitor, on TaN(100) and on SiO₂", "precursor": "Ru(dmpd)₂ [bis(2,4-dimethylpentadienyl)ruthenium]", "co-reactant": "H₂ [hydrogen]", "series": ["Selective deposition: Ru(dmpd)₂ [bis(2,4-dimethylpentadienyl)ruthenium], with no inhibitor, on two surfaces. The first is each member in turn, and the second is amorphous SiO₂ with 4.1 OH per nm²", "Selective deposition: each precursor, with no inhibitor, on two surfaces. The first is bare cubic TaN(100), distorted, and the second is amorphous SiO₂ with 4.1 OH per nm²"], "method": "Plane-wave PAW DFT, on periodic slabs. Learned potentials quenched any glass and proposed the poses and paths, and r²SCAN+rVV10 refined the lowest, so it gives the structures, bond lengths and charges. The other functionals' energies are single points on those structures, with hybrids only where the slab has a gap. A lower pose or path may exist, and only a few sorts of first reaction were searched.", "known_errors": "Such calculations failed our test of whether they predict a measured selectivity. A kinetic rule, which we fixed beforehand, turned their energies into a call of growth on one surface, on the other, or with no selectivity. It was right for 22 of 50 published cases (44%), where always saying “no selectivity” is right for 25. Of the 25 selective cases it got 6 and had 3 backwards, and it called 9 of the other 25 selective. Where all the functionals agreed it was right for 19 of 38. On 24 further cases it got 11, as does that same guess. This tests the slabs, the energies and that rule together, and says nothing of any one energy's accuracy. The simpler comparisons of rates that are given here weren't tested themselves, and neither they nor the methods' agreement should be read as a forecast of whether or where a film grows. Each surface is one small, ideal patch, which is taken to stay as it is. A rate is that of the most reactive site that was found, however scarce, so a face with few such sites can seem as reactive as one with many. Steps, grain boundaries, dirt, later reactions, the precursor's decomposition in the gas and the growth of nuclei are left out, so a ratio of first steps' rates isn't a film's selectivity. This method's transition states missed our check against measurements: r²SCAN+rVV10 put 18 of 19, mostly of small molecules on silicon and metals, lower against the gas than experiments do, and was off by 0.38 eV on average (76% of their mean size, or 3.7 decades in a rate at 250 °C), and rev-vdW-DF2 by 0.30 eV (59%). A second check judged r²SCAN+rVV10's mean errors by pass marks that we fixed beforehand. Its measurements are mostly of small molecules, and its desorptions mostly of weakly bound ones, near 200 K. The 55 free-energy barriers to desorption from metals were 22% off, mostly too high, which passes, but is no better than guessing one value for all (rev-vdW-DF2 was 30% off, mostly too low, and misses). Without Au and Ag r²SCAN+rVV10's error is 32%, which would miss. The 31 on bare oxides and graphite were 18% off, which passes (rev-vdW-DF2 was 29% off, and misses). The 20 prefactors of desorption were 1.5 decades off, mostly too high, which only just passes, but is no better than guessing one value for all. The 16 free-energy barriers to a first reaction on metals were 26% off, mostly too low, which misses (rev-vdW-DF2 was 26% off, mostly too low, and misses). The 14 free-energy barriers to a layer's decomposition on metals were 51% off, mostly too high, which misses, and is no better than guessing one value for all (rev-vdW-DF2 was 50% off, and misses). The worst was four times too high, in a perfect layer that left its fragments no free site, and 3 more layers gave no value. The 10 chances that a precursor reacts at a collision were 4.2 decades off, too high in 8, which misses, and is no better than guessing one value for all (rev-vdW-DF2 was 4.0 decades off, too high in 8, and misses). About half of those references are our estimates from the dose that saturates a face, whereas the calculation is for its best site. The 12 chances that H₂ or CH₄ reacts at a collision with a metal were 1.6 decades off, too high in 12, which passes (rev-vdW-DF2 was 1.0 decades off, too high in 10, and passes). The 43 full layers' densities were 27% off, which misses. On metals the outcome was right for 42 of 43 molecules that react on heating, and 18 of 27 that leave whole, which misses. Another 5 of its slowest cases hadn't ended. No rate was checked for a precursor of Mo, Ru or Hf, on a native oxide, or for any precursor on a layer. The TaN(100) slab isn't in its lowest form. The values here count from the slab as it was prepared, unless they say otherwise. We didn't test whether a state has taken a lower form. Our TaN(100) has only three planes, which may be too few. The SiO₂ slab isn't in its lowest form. The values here count from the slab as it was prepared, unless they say otherwise.", "definitions": "Energies are electronic ones, in eV, with no zero-point term. A binding energy, a top and a reaction energy count from the surface and the molecule apart, and are negative where they lie lower. A reaction's top is its highest saddle, or what stands in for one, and its products may lie higher still. Its barrier is that top above the whole molecule's bound state, as it's given. No barrier was searched between that state and the gas or a path's start, so the desorption barrier is taken as the binding's size. A reaction's values are those of the site where its path was followed, and its product may lie lower at another. A table of the fastest reaction's rates takes each method's own fastest at each temperature. A star marks what is bound to the surface, and ·H a molecule or ligand that has taken up a hydrogen.", "rates": {"about": "Rates are by transition-state theory, from each named method's energies on r²SCAN+rVV10's structures, with a value for each temperature. The spread is the range of the methods' logarithms. rev-vdW-DF2 and optB88-vdW are close kin, so their agreement shows little. Gases are ideal, with their translation, rigid rotation, symmetry number and spin. Calculated vibrations are r²SCAN+rVV10's harmonic ones, of the whole molecule and of the surface's light atoms that it engages. A small imaginary one counts as real, and any under 50 cm⁻¹ is raised to that. Estimated vibrations come from a rule of ours, which turns a gas's rigid motions into soft vibrations and is fitted to calculated ones, so their prefactors are only typical ones. On 919 calculated states, most of them outside that fit, it misses the free energy's thermal part by 12% on average (about 13-fold in a rate at 280 °C), and by far more with bulky ligands, so it's shifted to match a like calculated state where there is one. Every site is taken to cover 0.2 nm², to match the calculated one, to ignore its neighbours and to trap each molecule that strikes it while it's empty. Desorption follows from that by detailed balance. “At once” marks a constant over kT/h, about 10¹³ s⁻¹, where this theory fails and no spread is given. A reaction's rate is how fast an unreacted site is converted for good, if that were its only reaction. A product can fall back until its by-product leaves, or until a further step uses it up, which is assumed to take a second. Only the time that a site spends unreacted is counted, so a rate can exceed that step's. An H atom that splits off an arriving molecule on a metal is assumed not to return. The rate includes the wait for a molecule, so it can't exceed the collisions, and methods that all reach that limit may still differ on the barrier. Tunnelling, other conformers and a weakly bound molecule's free gliding are left out, so the spread isn't the whole error. These are single steps on an ideal face, and not rates of growth.", "celsius": [150, 250, 350], "pressures_Pa": {"precursor": 10, "co-reactant": 100}}, "surfaces": {"TaN(100)": {"is": "bare cubic TaN(100), distorted", "note": "Real cubic TaN has vacancies. This perfect, thin slab distorts, which lifts one top N in four and lowers the energy by about 0.17 eV for each top Ta. That pattern is this cell's, not a measured one, and an adsorbate can change it.", "work_function_eV": {"r²SCAN+rVV10": 3.34}}, "SiO₂": {"is": "amorphous SiO₂ with 4.1 OH per nm²", "note": "This is one patch of 1.5 nm² of one glass, whose sites differ from each other and from other patches'. It has strained small rings, and hollows about 5 Å deep.", "slab's_band_edges_from_the_vacuum_eV": {"r²SCAN+rVV10": {"highest_filled": -8.15, "lowest_empty": -1.93}, "HSE06-D3(BJ)": {"highest_filled": -9.09, "lowest_empty": -1.75}}}}, "precursor_on_the_clean_surfaces": {"TaN(100)": {"cell": "1.54 nm², 96 atoms before the gas, 3×3 k-points and 510 eV", "doubts": ["Some of these results are doubtful; see the notes after them."], "whole_molecule": {"held_by": "6 bonds between its C and the face's Ta and 1 bond between its Ru and the face's N", "shortest_distances_Å": {"its C to the face's Ta": 2.18, "its Ru to the face's N": 2.07}, "its_most_stretched_bond": "Ru–C, by 109%", "bader_charge_of_the_bound_molecule_e": -2.19, "binding_energy_eV": {"rev-vdW-DF2": -3.59, "optB88-vdW": -4.24}, "vibrations": "calculated"}, "fastest_reaction_by_r²SCAN+rVV10_at_250_C": {"equation": "Ru(dmpd)₂ → C₁₄H₂₁Ru* + H*, by C–H scission, on the face's metal atoms", "sort": "scission of one of its C–H bonds on the face's metal atoms", "lengths_at_its_top_Å": {"C–H, parting": 1.51}, "bader_charge_of_the_gas's_atoms_at_its_end_e": -2.39, "top_eV": {"rev-vdW-DF2": -3.32, "optB88-vdW": -3.95}, "reaction_energy_eV": {"r²SCAN+rVV10": -5.43, "rev-vdW-DF2": -4.22, "optB88-vdW": -4.91, "spread": "1.21 eV (22%)"}, "vibrations": "calculated", "log10_prefactor_per_second_at_250_C": 13.2}, "notes_on_the_results": {"doubts": ["The face has rearranged under the bound molecule, in that 2 of its Ta–N bonds parted. The binding includes that, and no barrier to it was searched for.", "The bound molecule has a bond far longer than in the gas (Ru–C, by 109%), so it's only loosely called whole. Its binding, and the barriers that count from it, are those of a molecule that has already opened or partly come apart.", "The single point of the bound molecule, whose energy is the one used, lies 0.06 eV below the run that made its structure, so the two are probably in different electronic states."]}}, "SiO₂": {"cell": "1.45 nm², 101 atoms before the gas, 1×1 k-points and 540 eV", "whole_molecule": {"held_by": "no bond or hydrogen bond, going by distances", "shortest_distances_Å": {"its Ru to the face's H": 2.83}, "bader_charge_of_the_bound_molecule_e": 0.08, "binding_energy_eV": {"r²SCAN+rVV10": -1.28, "rev-vdW-DF2": -1.14, "optB88-vdW": -1.51, "HSE06-D3(BJ)": -1.37, "ωB97M-V": -1.39, "spread": "0.37 eV (29%)"}, "vibrations": "calculated", "desorption": {"log10_prefactor_per_second_at_250_C": 18.0, "log10_rate_constant_per_second": {"r²SCAN+rVV10": [4.3, 6.9, 8.7], "rev-vdW-DF2": [5.9, 8.2, 9.8], "optB88-vdW": [1.6, 6.8], "HSE06-D3(BJ)": [3.2, 6.0, 7.9], "ωB97M-V": [2.9, 5.8, 7.8]}}}, "fastest_reaction_by_r²SCAN+rVV10_at_250_C": {"equation": "O–H* + Ru(dmpd)₂ → O–Ru(dmpd)* + Hdmpd", "doubts": ["Its top is the highest structure on the lowest way through all that DFT's search calculated, and may be no true saddle.", "Some of these results are doubtful; see the notes after them."], "sort": "exchange of its dmpd with the face's O–H", "lengths_at_its_top_Å": {"O–H, parting": 1.35, "H–C, forming": 1.41, "Ru–O, forming": 3.38}, "top_eV": {"r²SCAN+rVV10": -0.59, "rev-vdW-DF2": -0.47, "optB88-vdW": -0.84, "HSE06-D3(BJ)": -0.56, "ωB97M-V": -0.5, "spread": "0.37 eV (63%)"}, "reaction_energy_with_the_by_product_in_the_gas_eV": {"r²SCAN+rVV10": 0.94, "rev-vdW-DF2": 0.92, "optB88-vdW": 0.64, "HSE06-D3(BJ)": 0.78, "ωB97M-V": 0.88, "spread": "0.30 eV (32%)"}, "desorption_barrier_of_the_by_product_eV": {"r²SCAN+rVV10": 1.68, "rev-vdW-DF2": 1.51, "optB88-vdW": 1.65, "HSE06-D3(BJ)": 1.41, "ωB97M-V": 1.55, "spread": "0.27 eV (16%)"}, "vibrations": "calculated", "log10_prefactor_per_second_at_250_C": 12.4, "notes_on_the_results": {"doubts": ["An approximate top stands in for its transition state, so its rate is rough.", "Its rate has the by-product leave before the product takes its settled form. If the two go together, the reaction may last more readily than its rate says, by up to 1.1 decades in r²SCAN+rVV10 at 250 °C."]}}}}, "co_reactant_on_the_clean_surface": {"TaN(100)": {"cell": "1.54 nm², 96 atoms before the gas, 3×3 k-points and 510 eV", "doubts": ["Some of these results are doubtful; see the notes after them."], "whole_molecule": {"held_by": "no bond or hydrogen bond, going by distances", "shortest_distances_Å": {"its H to the face's Ta": 2.24}, "bader_charge_of_the_bound_molecule_e": 0.0, "binding_energy_eV": {"r²SCAN+rVV10": -0.19, "rev-vdW-DF2": -0.08, "optB88-vdW": -0.08, "spread": "0.11 eV (58%)"}, "vibrations": "calculated", "desorption": {"log10_rate_constant_per_second": {"r²SCAN+rVV10": ["at once", "at once", "at once"], "rev-vdW-DF2": ["at once", "at once", "at once"], "optB88-vdW": ["at once", "at once", "at once"]}}}, "fastest_reaction_by_r²SCAN+rVV10_at_250_C": {"equation": "H₂ → H* + H*, on the face's metal atoms", "doubts": ["Some of these results are doubtful; see the notes after them."], "sort": "scission of its H–H bond on the face's metal atoms", "lengths_at_its_top_Å": {"H–H, parting": 1.07}, "bader_charge_of_the_gas's_atoms_at_its_end_e": -0.92, "barrier_eV": {"r²SCAN+rVV10": 0.33, "rev-vdW-DF2": 0.38, "optB88-vdW": 0.4, "spread": "0.07 eV (21%)"}, "top_eV": {"r²SCAN+rVV10": 0.13, "rev-vdW-DF2": 0.3, "optB88-vdW": 0.32, "spread": "0.19 eV (146%)"}, "reaction_energy_eV": {"r²SCAN+rVV10": -1.17, "rev-vdW-DF2": -0.83, "optB88-vdW": -0.94, "spread": "0.34 eV (29%)"}, "vibrations": "calculated", "log10_prefactor_per_second_at_250_C": 12.2, "notes_on_the_results": {"doubts": ["By r²SCAN+rVV10 at 250 °C its H could return within a second, so its rate holds only if that H is carried off."]}}, "log10_rate_of_the_fastest_reaction_per_site_per_second": {"r²SCAN+rVV10": [2.4, 2.7, 2.9], "rev-vdW-DF2": [0.4, 1.1, 1.5], "optB88-vdW": [0.2, 0.9, 1.4], "spread": [2.2, 1.8, 1.5]}, "other_reactions": [{"equation": "H₂ → H* + H*, with one H going to the face's N", "r²SCAN+rVV10": {"top_eV": 0.4, "reaction_energy_eV": -0.54}, "notes_on_the_results": {"doubts": ["At 250 °C its product mostly falls back."]}}], "notes_on_the_results": {"doubts": ["The single point of the bound molecule has a force of 0.13 eV/Å, where the run that made its structure had 0.02. That run had no spin, and the single point has moments."]}}}, "co_reactant_on_what_the_precursor_leaves_at_250_C": {"SiO₂": {"cell": "1.45 nm², 119 atoms before the gas, 1×1 k-points and 540 eV", "whole_molecule": {"held_by": "2 bonds between its H and the face's Ru", "shortest_distances_Å": {"its H to the face's Ru": 1.74}, "its_most_stretched_bond": "H–H, by 15%", "bader_charge_of_the_bound_molecule_e": -0.04, "binding_energy_eV": {"r²SCAN+rVV10": -0.6, "rev-vdW-DF2": -0.51, "optB88-vdW": -0.49, "HSE06-D3(BJ)": -0.58, "ωB97M-V": -0.62, "spread": "0.13 eV (22%)"}, "vibrations": "calculated", "desorption": {"log10_prefactor_per_second_at_250_C": 15.5, "log10_rate_constant_per_second": {"r²SCAN+rVV10": [9.6, 10.7, 11.5], "rev-vdW-DF2": [10.6, 11.5, 12.2], "optB88-vdW": [10.8, 11.7, 12.3], "HSE06-D3(BJ)": [9.9, 10.9, 11.7], "ωB97M-V": [9.4, 10.6, 11.4], "spread": [1.4, 1.1, 0.9]}}}, "fastest_reaction_by_r²SCAN+rVV10_at_250_C": {"equation": "Ru(dmpd)* + H₂ → RuH* + Hdmpd", "doubts": ["Some of these results are doubtful; see the notes after them."], "sort": "transfer of its hydrogen to the fragment's dmpd", "lengths_at_its_top_Å": {"H–H, parting": 1.56, "H–C, forming": 1.7, "Ru–H, forming": 1.62}, "barrier_eV": {"r²SCAN+rVV10": 0.36, "rev-vdW-DF2": 0.4, "optB88-vdW": 0.42, "HSE06-D3(BJ)": 0.39, "ωB97M-V": 0.42, "spread": "0.06 eV (17%)"}, "top_eV": {"r²SCAN+rVV10": -0.25, "rev-vdW-DF2": -0.12, "optB88-vdW": -0.07, "HSE06-D3(BJ)": -0.18, "ωB97M-V": -0.2, "spread": "0.18 eV (72%)"}, "reaction_energy_with_the_by_product_in_the_gas_eV": {"r²SCAN+rVV10": 2.47, "rev-vdW-DF2": 2.83, "optB88-vdW": 2.83, "HSE06-D3(BJ)": 2.21, "ωB97M-V": 2.01, "spread": "0.82 eV (33%)"}, "desorption_barrier_of_the_by_product_eV": {"r²SCAN+rVV10": 2.86, "rev-vdW-DF2": 3.07, "optB88-vdW": 3.05, "HSE06-D3(BJ)": 2.59, "ωB97M-V": 2.41, "spread": "0.66 eV (23%)"}, "vibrations": "calculated", "log10_prefactor_per_second_at_250_C": 13.2, "notes_on_the_results": {"doubts": ["By r²SCAN+rVV10 at 250 °C its product mostly falls back, so its rate rests on the assumed further step, and would be higher if that is quicker.", "The total spin changes on its way, and that crossing wasn't calculated."]}}, "log10_rate_of_the_fastest_reaction_per_site_per_second": {"r²SCAN+rVV10": [-6.2, -6.8, -7.3], "rev-vdW-DF2": [-8.1, -8.4, -8.6], "optB88-vdW": [-8.3, -8.6, -8.8], "HSE06-D3(BJ)": [-6.4, -7.0, -7.0], "ωB97M-V": [-6.1, -6.8, -5.5], "spread": [2.2, 1.8, 3.3]}, "other_reactions": [{"equation": "Ru(dmpd)* + H₂ → RuH(dmpd)* + H*, with that H on an atom that held the fragment", "r²SCAN+rVV10": {"top_eV": 0.13, "reaction_energy_eV": -0.13}, "notes_on_the_results": {"doubts": ["At 250 °C its product mostly falls back."]}}]}}, "comparison": {"about": "These are calculated steps on ideal slabs, and no forecast of whether or where a film grows, even where the methods agree. A rule that we built on such steps called 22 of 50 published cases of selective deposition rightly (44%), where always saying “no selectivity” gets 25. What follows comes from the same states as the rates above. The precursor's uptake is how often an empty site gains it for at least a second. Where the bound molecule stays that long, every collision is assumed to count, less any that a calculated saddle before that state turns back. Otherwise it's the collisions times the chance of its likeliest reaction that leaves its central atom there. It has a range where a product can fall back or carry that atom off, or where the whole molecule, if it ignored its neighbours, would fill most sites but leaves within a second, as the further step that uses that state up takes a second or no time. Where r²SCAN+rVV10 has a by-product leave within that second, its calculated exit is the further step, and gives no range.", "log10_of_the_precursor's_uptake_on_TaN(100)_over_that_on_SiO₂": {"r²SCAN+rVV10": [9.6, 7.4, 5.9], "rev-vdW-DF2": [9.4, 7.2, 5.8], "optB88-vdW": ["0.0 to 6.0", 4.5, 3.5], "spread": [9.6, 2.9, 2.4]}, "at_250_C": "By r²SCAN+rVV10, on TaN(100) the precursor binds by 4.7 eV and stays, and is assumed to be taken up at every collision, which is an upper limit, as any barrier on its way in is left out. On TaN(100) its bound state already has a bond far longer than in the gas, and so is partly reacted. On TaN(100) the face has to rearrange to reach its bound state. On SiO₂ the precursor is taken up by reacting (O–H* + Ru(dmpd)₂ → O–Ru(dmpd)* + Hdmpd), at very roughly 10^-3 s⁻¹. On SiO₂ the top is approximate, so the rate is rough. On SiO₂ that reaction may have an easier way than the one that is given, so the rate may be too low. Its calculated uptake is at least tenfold faster on TaN(100) by all 3 methods."}, "run_times": {"about": "Measured hours of all the calculations that this pair draws on, most of which other records share. A card is a GPU.", "programs": ["dft", "dft", "PET-MAD-S 1.6.0", "dft-python", "simple-dftd3 1.7"], "r²SCAN+rVV10": {"core_hours": 2202.9, "card_hours": 0.18}, "rev-vdW-DF2": {"core_hours": 88.02}, "optB88-vdW": {"core_hours": 112.12}, "HSE06-D3(BJ)": {"core_hours": 15.56, "card_hours": 0.04}, "ωB97M-V": {"core_hours": 124.5, "card_hours": 0.11}, "searches, and other runs": {"core_hours": 439.64, "card_hours": 0.14}}}